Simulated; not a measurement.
{"formula": "Ca4LaO(BO3)3", "space_group": "Cm", "property": "second-order optical susceptibility", "method": {"name": "r²SCAN perturbation theory to third order, for the electrons at low frequency with the ions held", "program": "The DFT code, with our own scripts for the figures over directions", "known_error": "In our tests on 17 crystals with gaps over 1.5 eV in r²SCAN, a main entry was typically 15% from the one measured with infrared light and at worst 3 times it, in NaNO₂, and small entries were far rougher."}, "notes": ["The response has local fields but no excitons, and keeps r²SCAN's own gap, which is about 5.0 eV on its k-mesh, though a mesh can miss the band edges.", "d is half of χ⁽²⁾, in Voigt's notation with x along a, y along b and z normal to both. Symmetry, and Kleinman's at low frequency, gives the entries that aren't listed, and all change sign in the inverted crystal.", "A powder's d is Kurtz and Perry's root mean square over orientations, which ignores phase matching. The largest d is a size, without its sign.", "Miller's ratio is the powder's d over the cube of the mean linear susceptibility.", "The remaining notes are on the crystal's structure and ground state.", "The gap in r²SCAN is typically 20 to 30% too narrow, by our tests."], "values": {"powder_d_pm_per_V": 1.43, "largest_d_with_pump_and_harmonic_polarised_alike_pm_per_V": 2.16, "light_polarised_for_that_d": "at θ = 77° from z and φ = 60° from x", "d_pm_per_V": {"d12": 1.68, "d32": 1.16, "d13": -1.07, "d33": -0.77, "d31": -0.37, "d11": -0.04}, "refractive_indices_for_light_polarised": {"at θ = 26° from z and φ = 180° from x": 1.728, "along b": 1.75, "at θ = 64° from z and φ = 0° from x": 1.762}, "miller_ratio_pm_per_V": 0.165}, "structure": {"cell": {"a": 8.147, "b": 16.047, "c": 3.628, "beta": 101.4}, "sites": [["Ca", "4b", 0, 0.1144, 0], ["Ca", "4b", 0.1287, 0.3186, 0.3381], ["La", "2a", 0.3532, 0, 0.6652], ["B", "2a", 0.7412, 0, 0.3764], ["B", "4b", 0.3128, 0.1958, 0.7578], ["O", "2a", 0.1734, 0, 0.0818], ["O", "2a", 0.5683, 0, 0.279], ["O", "4b", 0.1601, 0.1687, 0.5588], ["O", "4b", 0.322, 0.2707, 0.9453], ["O", "4b", 0.326, 0.4252, 0.4247], ["O", "4b", 0.4554, 0.1485, 0.7631]], "relaxed_in": "r²SCAN", "starting_structure": "a measured one from the Crystallography Open Database"}, "ground_state": {"method": "r²SCAN", "program": "dft", "energy_above_hull_meV_per_atom": 1, "magnetic_order": "none"}, "run_times": {"this_property": ["r²SCAN DFPT Raman tensors and χ⁽²⁾ with their ground state (18 atoms, 20 k-points, 54-point k-mesh for the density and further k-points of its own for the field's response): 89 s on 16 vCPUs (AMD EPYC)."]}}